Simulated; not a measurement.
{"formula": "Y6Ga2Al", "space_group": "Immm", "property": "electric field gradients and quadrupole couplings", "method": {"name": "r²SCAN", "program": "dft", "known_error": "In our tests on 74 crystals, 83 quadrupole couplings of various elements lay typically 10% from the measured ones, and within 25% four times in five, though small ones can be far off."}, "notes": ["The gradients are for atoms at rest. Vzz is the tensor's principal value of largest size. A coupling is the size of eQVzz/h, for the isotope's tabulated quadrupole moment Q (Stone, IAEA, INDC(NDS)-0833, 2021). A site's number counts its element's sites in the structure's order."], "caution": "Some of these results are doubtful; see the notes after them.", "structure": {"cell": {"a": 9.641, "b": 9.655, "c": 10.526}, "sites": [["Y", "8l", 0, 0.2001, 0.1786], ["Y", "8m", 0.3041, 0, 0.2405], ["Y", "8n", 0.321, 0.274, 0], ["Ga", "4e", 0.1527, 0, 0], ["Ga", "4i", 0, 0, 0.3804], ["Al", "2b", 0, 0.5, 0.5], ["Al", "2d", 0.5, 0, 0.5]], "relaxed_in": "r²SCAN", "starting_structure": "a calculated one from the Alexandria database"}, "values": {"sites": {"Y1": {"Vzz_1e21_V_per_m2": 2.36, "asymmetry": 0.85}, "Y2": {"Vzz_1e21_V_per_m2": 4.93, "asymmetry": 0.94}, "Y3": {"Vzz_1e21_V_per_m2": -7.14, "asymmetry": 0.77}, "Ga1": {"Vzz_1e21_V_per_m2": 9.27, "asymmetry": 0.35, "isotope": "69Ga", "quadrupole_coupling_size_MHz": 38.3, "highest_NQR_line_MHz": 19.6}, "Ga2": {"Vzz_1e21_V_per_m2": -3.32, "asymmetry": 0.33, "isotope": "69Ga", "quadrupole_coupling_size_MHz": 13.7, "highest_NQR_line_MHz": 6.99}, "Al1": {"Vzz_1e21_V_per_m2": -0.42, "asymmetry": 0.63, "Vzz_axis": "along b", "isotope": "27Al", "quadrupole_coupling_size_MHz": 1.48, "highest_NQR_line_MHz": 0.415}, "Al2": {"Vzz_1e21_V_per_m2": -1.5, "asymmetry": 0.12, "Vzz_axis": "along c", "isotope": "27Al", "quadrupole_coupling_size_MHz": 5.32, "highest_NQR_line_MHz": 1.59}}}, "ground_state": {"method": "r²SCAN", "program": "dft", "energy_above_hull_meV_per_atom": 0, "magnetic_order": "none"}, "notes_on_the_results": {"notes": ["By Löwdin's projections, Al1's p orbital along the axis of Vzz holds 0.88 electrons, and the two across it 0.81 each on average; Al2's p orbital along the axis of Vzz holds 1.02 electrons, and the two across it 0.93 each on average. These counts move charge from anions to cations, so they compare only between sites with like neighbours, and to about 0.03 electron. In our tests an imbalance of under 0.2 electron followed the gradient poorly.", "At Y1, Y2, Y3, Ga1 and Ga2, a coarser mesh of k-points may change the gradient by up to a quarter, or by 0.04 × 10²¹ V/m² where it is small.", "Where the asymmetry is near 1, Vzz's sign and axis say little."]}, "run_times": {"this_property": ["r²SCAN single point with electric field gradients, 2 runs (18 atoms): 17 s (384 k-points) and 23 s (192 k-points) on 16 vCPUs.", "r²SCAN single point (18 atoms, 192 k-points): 16 s on 16 vCPUs (AMD EPYC).", "Together these used 15 vCPU-minutes."]}}